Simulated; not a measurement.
{"formula": "Ba3InSn8", "space_group": "P3m1", "property": "relaxed structure and formation energy", "method": {"name": "r²SCAN", "program": "dft", "known_error": "On alloys and other crystals with few anions or none in our tests, it missed measured formation enthalpies by 0.05 eV per atom and volumes by 1.5% on average. Its competing phases and elements may have used any of our builds. Put on one zero, their energies agreed within 0.13 meV per atom in nine of ten, but about one magnetic run in fifty ended in another state."}, "notes": ["A learned potential took the relaxation's first steps, and DFT finished it. No distortion of lower symmetry was looked for, except any that an order of spins or orbitals brings, so the crystal may be unstable against one.", "The values with spin–orbit coupling rest on a further run, with no atom moved. All the others leave it out.", "The hull is built from a list of measured and predicted phases of these elements, in the same method. Most of those were relaxed by a learned potential and then loosely by DFT, which in a few left the potential's cell as it was.", "The states at the Fermi level are averaged over about 0.1 eV.", "A label such as Ba1 counts that element's sites, in the structure's order.", "The formation energy is relative to bcc Ba, tetragonal In and grey Sn.", "Our list of phases has no other structure of this formula, so none was compared.", "r²SCAN puts grey tin, the reference for Sn, about 0.1 eV per atom too far below white tin, the metal (against the real difference in Mehl et al., arXiv:2010.07168). So a metal's formation energy can be about 0.1 eV too high for each Sn atom, as our fit to measured intermetallics also finds, with a wide scatter. That changes its energy above the hull only where elemental Sn is a competing phase."], "caution": "Some of these results are doubtful; see the notes after them.", "values": {"formation_energy_eV_per_atom": -0.398, "energy_above_hull_meV_per_atom": 134, "cohesive_energy_eV_per_atom": 3.28, "band_gap_eV": 0.0, "states_at_fermi_level_per_eV_per_atom": 0.33, "unenhanced_sommerfeld_coefficient_mJ_per_K2_per_mol_of_atoms": 0.78, "density_g_per_cm3": 6.41, "volume_Å3_per_atom": 31.88, "magnetic_order": "none", "formation_energy_with_spin_orbit_eV_per_atom": -0.397, "band_gap_with_spin_orbit_eV": 0.0, "states_at_fermi_level_with_spin_orbit_per_eV_per_atom": 0.33, "dimensions_of_bonding": 3, "is_polar": true, "nearest_neighbours_Å": {"Sn–Sn": 3.0, "In–Sn": 3.28, "Ba–Sn": 3.66}, "neighbours": {"Ba1": "12 Sn (3 at 3.68, 6 at 3.84 and 3 at 3.86 Å), 3 In at 3.79 Å and 1 Ba at 3.92 Å", "Ba2": "12 Sn (6 at 3.73, 3 at 3.77 and 3 at 3.83 Å) and 4 Ba (1 at 3.92 and 3 at 4.09 Å)", "Ba3": "12 Sn (6 at 3.66, 3 at 3.84 and 3 at 4.00 Å), 3 Ba at 4.09 Å and 1 In at 4.35 Å", "In": "3 Sn at 3.28 Å and 4 Ba (3 at 3.79 and 1 at 4.35 Å) [9 more Sn at 3.76 to 4.19 Å]", "Sn1": "6 Sn (3 at 3.22 and 3 at 3.25 Å) and 6 Ba (3 at 3.83 and 3 at 3.84 Å)", "Sn2": "6 Sn (3 at 3.07 and 3 at 3.50 Å), 3 In at 3.76 Å and 3 Ba at 3.86 Å", "Sn3": "6 Sn at 3.15 to 3.50 Å, 1 In at 3.28 Å and 5 Ba (2 at 3.73, 2 at 3.84 and 1 at 4.00 Å)", "Sn4": "6 Sn at 3.00 to 3.48 Å and 4 Ba (2 at 3.66, 1 at 3.68 and 1 at 3.77 Å)"}, "lowest_mixture_of_other_formulas": [{"formula": "BaSn2", "space_group": "P-3m1", "share_of_atoms": 0.688, "formation_energy_eV_per_atom": -0.696, "structure_is_from": "the Materials Project"}, {"formula": "Sn", "share_of_atoms": 0.208}, {"formula": "BaIn4", "space_group": "I4/mmm", "share_of_atoms": 0.104, "formation_energy_eV_per_atom": -0.513, "structure_is_from": "the Materials Project"}], "energy_above_that_mixture_meV_per_atom": 134}, "structure": {"cell": {"a": 6.482, "c": 10.514}, "sites": [["Ba", "1a", 0, 0, 0], ["Ba", "1a", 0, 0, 0.3731], ["Ba", "1b", "1/3", "2/3", 0.5301], ["In", "1b", "1/3", "2/3", 0.9437], ["Sn", "1c", "2/3", "1/3", 0.4491], ["Sn", "1c", "2/3", "1/3", 0.912], ["Sn", "3d", 0.5048, 0.4952, 0.1966], ["Sn", "3d", 0.8457, 0.1543, 0.6917]], "relaxed_in": "r²SCAN", "before_relaxation": {"source": "a calculated one from the Alexandria database", "space_group": "P3m1", "cell": {"a": 6.487, "c": 10.509}, "sites": [["Ba", "1a", 0, 0, 0], ["Ba", "1a", 0, 0, 0.3732], ["Ba", "1b", "1/3", "2/3", 0.5209], ["In", "1b", "1/3", "2/3", 0.8906], ["Sn", "1c", "2/3", "1/3", 0.4373], ["Sn", "1c", "2/3", "1/3", 0.9273], ["Sn", "3d", 0.4976, 0.5024, 0.1892], ["Sn", "3d", 0.8402, 0.1598, 0.6935]]}}, "notes_on_the_results": {"notes": ["The crystal's relaxation moved far from the starting structure.", "No moments survive from a start with parallel spins."]}, "run_times": {"relaxation_and_ground_state": ["The learned potential PET-MAD, first guess at the structure, which DFT may not use (12 atoms): 13 s on 4 vCPUs (AMD EPYC).", "r²SCAN single point, 3 runs (12 atoms): from 23 s (144 k-points, light settings) to 57 s (288 k-points) on 4 vCPUs (Intel Xeon), summing to 2.1 min.", "r²SCAN single point (12 atoms, 144 k-points, spin-polarised, light settings): 7 s on 16 vCPUs (AMD EPYC).", "r²SCAN relaxation, 2 runs (12 atoms): 22 s (144 k-points, 8 steps) and 54 s (288 k-points, 10 steps) on 16 vCPUs (Intel Xeon).", "r²SCAN single point with band energies (12 atoms, 144 k-points, bands at 103 k-points): 15 s on 16 vCPUs (AMD EPYC).", "r²SCAN single point with density of states (12 atoms, 75 k-points, 600-point k-mesh for the density of states): 18 s on 16 vCPUs (Intel Xeon).", "r²SCAN+SOC single point with density of states (12 atoms, 75 k-points, 600-point k-mesh for the density of states): 27 s on 16 vCPUs (AMD EPYC).", "Together these used 47 vCPU-minutes."]}}